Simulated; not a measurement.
{"formula": "K2Pd2USe4", "space_group": "C2/m", "property": "lattice thermal conductivity", "of": {"temperature_K": 300}, "method": {"name": "the phonons' Boltzmann equation with three-phonon, four-phonon and isotope scattering but none by electrons or spins, and wave-like tunnelling between branches, on forces from r²SCAN+rVV10", "program": "The DFT code, phono3py 4.13 and FourPhonon 1.3, with our own scripts for the force constants", "known_error": "In our test on six metals, against the lattice's part in published calculations that have the electrons' scattering, three came within 15% and three were about 2 to 4 times too high, and four carbides and nitrides that we checked for their high values were 4 to 9 times too high."}, "notes": ["The crystal is taken as perfectly ordered, and any mixing of its elements on one kind of site, as in a solid solution, would usually lower the conductivity, and greatly if their masses differ widely.", "The conductivity is a mean over directions, for the perfect lattice as it is at 0 K, whether or not that survives to this temperature.", "The force constants were fitted to the forces in 78 randomly displaced supercells, without the long-range forces of Born charges, which need a gap.", "The strongest bonds set the cubic forces' share, which says little of a loosely held atom.", "The carriers' medians are weighted by the heat that each mode carries, and that of the free path needn't be the product of the other two. These medians follow whichever modes still carry the heat, so more scattering can raise them.", "The carriers' speed along a direction is only its part that way, and the figures that name no direction are of the mean.", "Branches are counted from the lowest at each wavevector.", "The phonons' mesh has 1,050 wavevectors, and a listed mode's share of the heat is that of all its equivalent wavevectors together. The modes nearest Γ also stand for the longer waves that the mesh misses, so their shares, and those of the lowest frequencies, depend on the mesh.", "Tunnelling between branches is in the conductivity, and is left out of the shares of the heat and of the medians.", "An element's sites are numbered in the order in which the structure lists them.", "The heat capacity and the diffusivity too are the vibrations' alone.", "The supercells' electrons are smeared by 0.2 eV, which weakens any anomaly that comes from the Fermi surface.", "Wavevectors q are in the reciprocal axes of the conventional cell.", "The vibrations are calculated without spin–orbit coupling, which can shift them with such heavy atoms.", "The remaining notes are on the crystal's structure and ground state.", "A partly filled 5f shell has several states in r²SCAN, and a calculation can end in one that is up to 0.1 eV per atom above the lowest, with another gap and another ranking of the magnetic orders. In our tests, r²SCAN's volumes for metals with moments on uranium ran from 4% too small to 7% too large.", "DFT can miss strong correlation in the 5f bands of uranium, so the real states at the Fermi level may be quite different.", "r²SCAN+rVV10 can give a metal moments that are too large, or that the real one lacks, and can choose the wrong order."], "caution": "Some of these results are doubtful; see the notes after them.", "values": {"conductivity_W_per_m_K": 1.2, "conductivity_by_axis_W_per_m_K": {"a": 1.3, "b": 1.7, "c": 0.85}, "principal_conductivities_W_per_m_K": [0.79, 1.3, 1.7], "isotopically_pure_conductivity_W_per_m_K": 1.3, "conductivity_in_100_nm_grains_W_per_m_K": 0.92, "conductivity_by_axis_within_one_100_nm_grain_W_per_m_K": {"a": 0.91, "b": 1.3, "c": 0.59}, "frequency_below_which_heat_is_carried_in_100_nm_grains_cm-1": {"50%": 36, "90%": 105}, "percent_of_heat_by_the_lowest_three_branches_in_100_nm_grains": 75, "lattice_thermal_diffusivity_mm2_per_s": 0.77, "isochoric_heat_capacity_MJ_per_m3_K": 1.62, "heat_carriers": {"median_free_path_nm": 24, "median_speed_km_per_s": 1.7, "median_lifetime_ps": 13, "percent_of_heat_capacity_that_carries_half_the_heat": 0.67}, "heat_carriers_along_the_best_direction": {"median_speed_km_per_s": 1.3, "median_lifetime_ps": 9.1, "percent_of_heat_capacity_that_carries_half_the_heat": 0.75}, "heat_carriers_along_the_worst_direction": {"median_speed_km_per_s": 1.2, "median_lifetime_ps": 18, "percent_of_heat_capacity_that_carries_half_the_heat": 0.19}, "frequency_below_which_heat_is_carried_cm-1": {"50%": 29, "90%": 78}, "percent_of_heat_by_frequency_cm-1": {"0 to 20": 31, "20 to 40": 40, "40 to 60": 15, "60 to 80": 6, "80 to 100": 2, "100 to 120": 2, "120 to 140": 2, "over 140": 3}, "percent_of_heat_by_branch": {"1": 24, "2": 30, "3": 28, "4": 2, "5": 3, "6": 2, "7 to 27": 11}, "modes_that_carry_the_most_heat": [{"branch": 3, "at": "q = (1/5, 0, 0)", "equivalent_wavevectors": 2, "frequency_cm-1": 16, "speed_km_per_s": 3.3, "lifetime_ps": 66, "percent_of_heat": 3.3}, {"branch": 3, "at": "q = (0, 1/15, 0)", "equivalent_wavevectors": 2, "frequency_cm-1": 19, "speed_km_per_s": 3.5, "lifetime_ps": 44, "percent_of_heat": 3.1}, {"branch": 3, "at": "q = (1/5, 1/15, 0)", "equivalent_wavevectors": 4, "frequency_cm-1": 25, "speed_km_per_s": 3.3, "lifetime_ps": 25, "percent_of_heat": 2.6}, {"branch": 3, "at": "q = (0, 0, 1/7)", "equivalent_wavevectors": 2, "frequency_cm-1": 20, "speed_km_per_s": 2.9, "lifetime_ps": 44, "percent_of_heat": 2.4}, {"branch": 2, "at": "q = (1/5, 0, 0)", "equivalent_wavevectors": 2, "frequency_cm-1": 10, "speed_km_per_s": 2.0, "lifetime_ps": 120, "percent_of_heat": 2.3}, {"branch": 2, "at": "q = (0, 1/15, 0)", "equivalent_wavevectors": 2, "frequency_cm-1": 11, "speed_km_per_s": 2.0, "lifetime_ps": 84, "percent_of_heat": 2.0}, {"branch": 2, "at": "q = (1/5, 0, −1/7)", "equivalent_wavevectors": 2, "frequency_cm-1": 12, "speed_km_per_s": 1.8, "lifetime_ps": 98, "percent_of_heat": 1.9}, {"branch": 2, "at": "q = (1/5, 1/15, 0)", "equivalent_wavevectors": 4, "frequency_cm-1": 15, "speed_km_per_s": 2.0, "lifetime_ps": 49, "percent_of_heat": 1.9}], "heat_capacity_weighted_anharmonic_linewidth_percent_of_frequency": 3.5, "cubic_forces_at_classical_thermal_displacements_percent_of_harmonic": 25, "four_phonon_percent_of_heat_carrying_phonons_scattering": 10, "tunnelling_percent_of_conductivity": 9}, "structure": {"cell": {"a": 14.83, "b": 4.089, "c": 7.804, "beta": 109.84}, "sites": [["K", "4i", 0.1343, 0, 0.5731], ["Pd", "4i", 0.3137, 0, -0.0051], ["U", "2a", 0, 0, 0], ["Se", "4i", 0.1953, 0, 0.1953], ["Se", "4i", 0.4858, 0, 0.2409]], "relaxed_in": "r²SCAN+rVV10", "starting_structure": "a calculated one from the Alexandria database"}, "ground_state": {"method": "r²SCAN+rVV10", "program": "dft", "energy_above_hull_meV_per_atom": 38, "magnetic_order": "antiferromagnetic"}, "notes_on_the_results": {"notes": ["The direction of the lowest principal value lies along the normal to a and b.", "The forces are those of the antiferromagnetic state that was calculated, at 0 K. Its spins then have less symmetry than the crystal, so the fit averages the force constants over their domains, and misses the harmonic forces by 2.4%. Heat that the spins carry is left out, and so is their scattering of phonons. That scattering would lower the lattice's part, above all where the spins are disordered.", "In r²SCAN+rVV10 the crystal has no gap, or one of under 0.1 eV. Heat that electrons carry, which is most of a good metal's, is left out, and so is their scattering of phonons. In our test, InAs, InSb and black phosphorus, whose calculated gaps are under 0.1 eV, came within 13% of their measured conductivities. Cu, TiC and θ-TaN came within 15% of the lattice's part in published calculations that have that scattering, but W was 4 times as high. Al was about 2 to 3.5 times as high as published even without it. TiN, HfN, TaC and NbC, which were checked for their high values, were 4 to 9 times as high as published lattice parts.", "The conductivity would be 12% higher without four-phonon scattering, and 1% lower in the relaxation-time approximation.", "Our own correction for the longest sound waves, which phono3py's mesh samples poorly, gives 12% of the conductivity.", "The grains' walls are taken to scatter every phonon. The conductivity in grains includes 0.11 W/(m K) of tunnelling, which was calculated again with the walls' scattering added to the modes' widths. The values by axis within one grain include tunnelling.", "Tunnelling isn't calculated again for the mean values without four-phonon scattering and with one isotope of each element, but is held at 0.11 W/(m K).", "By the fitted force constants, the lowest optical mode at Γ is 55 cm⁻¹, with 63% of its kinetic energy on Pd and 35% on Se (21% on Se2 and 14% on Se1); and the lowest mode of the waves that double the cell, at q = (0, 0, 1/2), is 22 cm⁻¹, moving the atoms mostly along b, with 37% of its kinetic energy on Se (21% on Se1 and 16% on Se2), 30% on Pd and 28% on U. Under 40 cm⁻¹ the fit can be off by tens of cm⁻¹, and can hide a weak instability. A mode can be low because its atoms are heavy, so these shares needn't show which atom is held most loosely.", "The fitted force constants give no imaginary phonon.", "Its stability wasn't tested further by a spectrum from frozen waves.", "The remaining notes are on the crystal's structure and ground state.", "The ground state's moments on uranium are the spins alone, without the orbital moments that spin–orbit coupling brings. The real moments on uranium, and their order, may be quite different, and in many such metals they vanish."]}, "run_times": {"this_property": ["Drawing of randomly displaced supercells: 2 s on 4 vCPUs (AMD EPYC).", "r²SCAN+rVV10 single point, 82 runs (spin-polarised): from 1.8 min (54 atoms, 12 k-points) to 32 min (90 atoms, 24 k-points) on 16 vCPUs, summing to 10 h.", "phono3py and FourPhonon, phonon Boltzmann transport with three-phonon scattering and randomly sampled four-phonon processes, after a fit of force constants to given forces (9 atoms, 1,050 three-phonon q-points): 5.5 min on 16 vCPUs (AMD EPYC).", "Together these used 163 vCPU-hours."]}}